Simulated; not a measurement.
{"formula": "Rb2GeVF6", "space_group": "Fm-3m", "property": "magnetic ordering temperature, exchange couplings and magnons", "method": {"name": "r²SCAN+U (U = 1 eV on V) fit to collinear orders' energies, with a classical Monte Carlo", "program": "The DFT code and UppASD 6.0.2", "known_error": "On oxides and fluorides with a U it was mostly too low, and came within a quarter of the measured ordering temperature for 7 of 9 in our first test but only 1 of 11 in a second, where it gave 0.1 to 2 times the measured one, and it was far too high for a ferromagnetic iodide."}, "notes": ["These values belong to the calculated collinear order, which may well not be the real one, and another order would have others.", "The couplings are from the energies of collinear orders, with the relaxed crystal held. 10 runs were made, in cells of up to 40 atoms. The k-meshes have 16 to 36 points.", "The model leaves out anisotropy, which can hold a collinear order against a small gain.", "The Curie–Weiss temperature is much rougher than an ordering temperature, and can have the wrong sign where couplings compete.", "A coupling's neighbours are the number of such pairs that an atom of its first site has, on average.", "With the same couplings, quantum spins S would have mean-field and Curie–Weiss temperatures (S + 1)/S times as large as these classical ones.", "With a U the couplings and magnons may still be too strong. Classical spins order too low, which can hide that in the temperature.", "The remaining notes are on the crystal's structure and ground state.", "In our tests on five chlorides and bromides, the gap in r²SCAN with a U was up to 1.5 eV too narrow. We have tested no fluoride, whose gap may be several eV too narrow.", "r²SCAN+U can choose the wrong magnetic order, or give one to a crystal that really has none."], "caution": "Some of these results are doubtful; see the notes after them.", "structure": {"cell": {"a": 8.611}, "sites": [["Rb", "8c", 0.25, 0.25, 0.25], ["Ge", "4a", 0, 0, 0], ["V", "4b", 0.5, 0.5, 0.5], ["F", "24e", 0.2577, 0, 0]], "relaxed_in": "r²SCAN+U (U = 1 eV on V)", "starting_structure": "a calculated one from the Alexandria database"}, "values": {"curie_temperature_K": null, "mean_field_temperature_K": null, "curie_weiss_temperature_K": 0.61, "model_keeps_the_order": false, "magnon_bandwidth_meV": null, "mean_spins_with_what_they_induce_μB": {"V": 3.0}, "chief_couplings": [{"pair": "V–V", "distance_Å": 6.09, "neighbours": 12, "J_meV": 0.04}, {"pair": "V–V", "distance_Å": 8.61, "neighbours": 6, "J_meV": -0.06}]}, "ground_state": {"method": "r²SCAN+U", "program": "dft", "energy_above_hull_meV_per_atom": 171, "magnetic_order": "ferromagnetic", "kind_of_order_is_decided_in_this_method": false}, "notes_on_the_results": {"notes": ["They are fitted to E = −Σ J e·e over pairs of unit vectors, so a positive J favours parallel spins. There are 2 couplings, out to 8.6 Å, which take in those of longer bonds. The fit misses the energies by 0.00 meV per spin, where those energies span 0.42 meV per spin. One of the orders lies 0.09 meV per spin below the calculated order.", "All of one atom's couplings add up to: V +0.16 meV.", "Cooled in UppASD, the model ends in a spiral or canted state, 0.09 meV per spin below this order. That gain is 53.5% of the cooled state's energy. In that state the V–V pairs at 6.09 Å that are parallel in this order have a mean cosine of 0.00, and the V–V pairs at 8.61 Å that are parallel in this order have a mean cosine of −1.00.", "In a classical Monte Carlo (UppASD) the cooled state orders at 0.80 K, against 1.3 K in mean field. Since that state isn't the collinear order that was calculated, neither of its temperatures is given as a value. The order's stiffness depends on distant couplings, which stand in for all longer ones, so the Monte Carlo's figure is rough.", "The remaining notes are on the crystal's structure and ground state.", "The magnetic order is undecided, since the lowest states are too close to rank with confidence.", "The gap depends on the order: in r²SCAN+U and on the same k-points, another state, with opposed spins and no net moment, has a gap that is 0.13 eV wider."]}, "run_times": {"this_property": ["r²SCAN+U single point, 6 runs (spin-polarised): from 17 s (20 atoms, 32 k-points) to 41 s (40 atoms, 16 k-points) on 4 vCPUs (Intel Xeon), summing to 2.5 min.", "r²SCAN+U single point, 4 runs (40 atoms, 16 k-points, spin-polarised): 11 to 21 s each on 16 vCPUs (Intel Xeon), summing to 56 s.", "UppASD, classical Heisenberg Monte Carlo temperature scan with the model's ground state (1 spin and 9 couplings per cell, supercells of some thousands of spins): 20 s on 16 vCPUs (Intel Xeon).", "Together these used 30 vCPU-minutes."]}}